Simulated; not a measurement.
{"formula": "CaNp4O12", "space_group": "C2/m", "property": "relaxed structure and formation energy", "method": {"name": "r²SCAN", "program": "dft", "known_error": "On compounds of Pa to Cm in our tests, with or without rVV10, it missed over 50 measured formation enthalpies by 0.07 to 0.08 eV per atom and 147 volumes by 2.2% on average."}, "notes": ["A learned potential took the relaxation's first steps, and DFT finished it. No distortion of lower symmetry was looked for, except any that an order of spins or orbitals brings, so the crystal may be unstable against one.", "The values with spin–orbit coupling rest on a further run, with no atom moved and the spins started along c. All the others leave it out. With Pa to Cm we haven't tested the coupling's effect on the formation energy against measurement, and it can differ much between functionals and between programs.", "The hull is built from a list of measured and predicted phases of these elements, in the same method. Most of those were relaxed by a learned potential and then loosely by DFT, which in a few left the potential's cell as it was.", "In our tests the cohesive energies of Th to Cm missed by up to 1 eV per atom.", "A label such as Np1 counts that element's sites, in the structure's order.", "The formation energy is relative to fcc Ca, α-Np and O₂ molecules.", "Our list of phases has no other structure of this formula, so none was compared.", "A partly filled 5f shell has several states in r²SCAN, and a calculation can end in one that is up to 0.1 eV per atom above the lowest, with another gap and another ranking of the magnetic orders. An order of the 5f electrons can distort a crystal far more here than it really does: in our tests it strained a cubic one by 3.5%.", "The moments on neptunium are the spins alone, without the orbital moment, which opposes the spin and is usually as large or larger. The real moments on neptunium, and their order, may be quite different, or they may vanish.", "Neptunium has no stable isotope, so this crystal is radioactive.", "Its gap is called direct or indirect in the zone of the magnetic cell, which is twice as large as the crystal's primitive cell and folds its bands. r²SCAN puts the filled 5f levels of neptunium too high and the empty ones too low, so the real gap may be much wider than r²SCAN's, as it was by 1.5 to 2 eV in our tests of three dioxides.", "Its band edges weren't searched for again with spin–orbit coupling, so its gap with that may be too wide. Its two gaps alone don't show whether spin–orbit coupling has inverted the bands.", "With spin–orbit coupling a gap in r²SCAN is usually too narrow, unless the bands are inverted, so it needn't be nearer the real one than the gap without.", "r²SCAN can choose the wrong magnetic order, or give one to a crystal that really has none."], "values": {"formation_energy_eV_per_atom": -3.146, "energy_above_hull_meV_per_atom": 66, "cohesive_energy_eV_per_atom": 6.3, "band_gap_eV": 0.78, "gap_is_direct": false, "least_direct_gap_eV": 0.8, "density_g_per_cm3": 7.09, "volume_Å3_per_atom": 16.26, "magnetic_order": "antiferromagnetic", "kind_of_order_is_decided_in_this_method": true, "net_moment_μB_per_formula_unit": 0.0, "formation_energy_with_spin_orbit_eV_per_atom": -3.193, "band_gap_with_spin_orbit_eV": 0.37, "dimensions_of_bonding": 3, "is_polar": false, "nearest_neighbours_Å": {"Np–O": 1.93, "Ca–O": 2.43}, "neighbours": {"Ca": "8 O (2 at 2.43, 2 at 2.46 and 4 at 2.56 Å) [CaO₈ cube]", "Np1": "6 O (2 at 1.93, 2 at 2.11 and 2 at 2.16 Å) [NpO₆ octahedron, uneven bonds, angles 85 to 95°]", "Np2": "6 O (2 at 1.99, 2 at 2.14 and 2 at 2.35 Å) [NpO₆ octahedron, uneven bonds, angles 79 to 101°]", "O1 and O2": "2 Np at 2.11 to 2.14 Å (149 to 155° apart) and 1 Ca at 2.43 to 2.46 Å", "O3": "2 Np at 1.93 and 2.35 Å and 1 Ca at 2.56 Å", "O4": "2 Np at 1.99 and 2.16 Å (154° apart)"}, "shortest_distances_of_other_pairs_Å": {"Ca–Np": 3.5}, "lowest_mixture_of_other_formulas": [{"formula": "Np2O5", "space_group": "C2/c", "share_of_atoms": 0.412, "formation_energy_eV_per_atom": -3.315, "structure_is_from": "the Materials Project"}, {"formula": "CaNpO4", "space_group": "P2_1/c", "share_of_atoms": 0.353, "formation_energy_eV_per_atom": -3.252, "structure_is_from": "Alexandria"}, {"formula": "NpO3", "space_group": "I4/mcm", "share_of_atoms": 0.235, "formation_energy_eV_per_atom": -2.971, "structure_is_by_analogy": true}], "energy_above_that_mixture_meV_per_atom": 66}, "structure": {"cell": {"a": 11.314, "b": 8.241, "c": 8.075, "beta": 132.74}, "sites": [["Ca", "2a", 0, 0, 0], ["Np", "4e", 0.25, 0.25, 0], ["Np", "4f", 0.25, 0.25, 0.5], ["O", "4i", 0.2169, 0, 0.4074], ["O", "4i", 0.2383, 0, 0.0451], ["O", "8j", 0.0232, 0.2489, 0.834], ["O", "8j", 0.2078, 0.2115, 0.6989]], "relaxed_in": "r²SCAN", "before_relaxation": {"source": "a calculated one from the Alexandria database", "space_group": "I4/mmm", "cell": {"a": 8.28, "c": 8.108}, "sites": [["Ca", "2a", 0, 0, 0], ["Np", "8f", 0.25, 0.25, 0.25], ["O", "8h", 0.2878, 0.2878, 0], ["O", "16n", 0, 0.24, 0.1957]]}}, "notes_on_the_results": {"notes": ["The crystal's relaxation began in space group I4/mmm with 17 atoms in the primitive cell, and didn't keep that symmetry.", "Through its 8 O, Ca shares edges with 8 Np. Through its 6 O, each Np shares edges with 2 Ca, and corners with 6 Np (Np–O–Np 149 to 155°)."]}, "run_times": {"relaxation_and_ground_state": ["The learned potential PET-OMat, first guess at the structure, which DFT may not use (17 atoms): 8 s on 4 vCPUs (AMD EPYC).", "r²SCAN single point, 4 runs (17 atoms): from 24 s (4×4×4 k-mesh, light settings) to 1.8 min (4×4×4 k-mesh, spin-polarised, light settings) on 4 vCPUs (Intel Xeon), summing to 4.9 min.", "r²SCAN single point, 24 runs (spin-polarised): from 33 s to 10 min (both of those: 34 atoms, 32 k-points, light settings) on 16 vCPUs, summing to 67 min.", "r²SCAN relaxation, 6 runs (spin-polarised): from 3.1 min (17 atoms, 192 k-points, 6 steps) to 87 min (34 atoms, 180 k-points, 22 steps) on 16 vCPUs (Intel Xeon), summing to 2.9 h.", "r²SCAN single point with band energies, 3 runs (34 atoms, spin-polarised): from 3.9 min (30 k-points, bands at 11 k-points) to 8.4 min (75 k-points, bands at 52 k-points) on 16 vCPUs (Intel Xeon), summing to 20 min.", "r²SCAN+SOC single point with band energies (34 atoms, 30 k-points, bands at 11 k-points): 34 min on 16 vCPUs (Intel Xeon).", "Together these used 79 vCPU-hours."]}}